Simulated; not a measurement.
{"series": "Ions by the loss of NH2 from Ge(NH2)X2, in the gas", "what_changes": "the ligand X", "about": "These values are gathered from the members' own records, and the series may have further members that aren't given here. A pair of members is compared in the methods that have both. The methods disagree on it if two put it in opposite orders, each by more than any stated margin, and it's otherwise too close to tell if one is within that margin. Signs are counted likewise. A percentage is null where the mean size is within the margin. Agreement between methods doesn't show that they're right.", "quantities": [{"quantity": "the threshold at 0 K of dissociative attachment, with the electron on what is lost, in eV", "methods_and_checks": ["A threshold is the least energy that an electron has to bring for the parts at rest, with no barrier or resonance calculated, and a negative one means that the step gives out energy. Single points in PySCF, in a triple-zeta basis with diffuse functions (quadruple zeta for CCSD(T)), on ωB97X-D3(BJ) structures, with a shared spin–orbit shift and, unless the value is vertical, zero-point energy. A member may never have been made. Each ion has the lowest form that any start reached. Other isomers weren't searched for, and may lie lower. Thresholds of attachment aren't checked against measurements."], "members": [{"member": "e⁻ + GeH2(NH2) → GeH2 + NH2⁻ (X = H)", "ωB97M-V": 1.81, "PBE0-D3(BJ)": 2.06, "r²SCAN-D4": 2.11, "B2GP-PLYP-D3(BJ)": 1.93, "CCSD(T)": 1.8}, {"member": "e⁻ + GeMe2(NH2) → GeMe2 + NH2⁻ (X = Me)", "note": "GeMe2 keeps 1 imaginary mode, of up to 65i cm⁻¹, which pushing the atoms that way didn't remove.", "ωB97M-V": 1.8, "PBE0-D3(BJ)": 2.03, "r²SCAN-D4": 2.05, "B2GP-PLYP-D3(BJ)": 1.9, "CCSD(T)": 1.8}, {"member": "e⁻ + GeF2(NH2) → GeF2 + NH2⁻ (X = F)", "ωB97M-V": 0.61, "PBE0-D3(BJ)": 0.87, "r²SCAN-D4": 0.91, "B2GP-PLYP-D3(BJ)": 0.71, "CCSD(T)": 0.63}, {"member": "e⁻ + GeCl2(NH2) → GeCl2 + NH2⁻ (X = Cl)", "ωB97M-V": 0.9, "PBE0-D3(BJ)": 1.12, "r²SCAN-D4": 1.14, "B2GP-PLYP-D3(BJ)": 0.98, "CCSD(T)": 0.9}], "agreement": {"margin": 0.05, "all methods": {"on_each_member's_sign": {"agree": 4, "disagree": 0}, "on_each_pair's_order": {"agree": 5, "disagree": 0, "too_close_to_tell": 1}}, "PBE0-D3(BJ) against ωB97M-V": {"on_each_member's_sign": {"agree": 4, "disagree": 0}, "on_each_pair's_order": {"agree": 5, "disagree": 0, "too_close_to_tell": 1}, "mean_difference": 0.24, "mean_absolute_difference_as_percent_of_the_mean_size": 18.7, "mean_absolute_difference_in_changes_between_members_as_percent_of_their_mean_size": 3.1}, "r²SCAN-D4 against ωB97M-V": {"on_each_member's_sign": {"agree": 4, "disagree": 0}, "on_each_pair's_order": {"agree": 5, "disagree": 0, "too_close_to_tell": 1}, "mean_difference": 0.272, "mean_absolute_difference_as_percent_of_the_mean_size": 21.3, "mean_absolute_difference_in_changes_between_members_as_percent_of_their_mean_size": 5.1}, "B2GP-PLYP-D3(BJ) against ωB97M-V": {"on_each_member's_sign": {"agree": 4, "disagree": 0}, "on_each_pair's_order": {"agree": 5, "disagree": 0, "too_close_to_tell": 1}, "mean_difference": 0.1, "mean_absolute_difference_as_percent_of_the_mean_size": 7.8, "mean_absolute_difference_in_changes_between_members_as_percent_of_their_mean_size": 2.7}, "CCSD(T) against ωB97M-V": {"on_each_member's_sign": {"agree": 4, "disagree": 0}, "on_each_pair's_order": {"agree": 5, "disagree": 0, "too_close_to_tell": 1}, "mean_difference": 0.0025, "mean_absolute_difference_as_percent_of_the_mean_size": 0.6, "mean_absolute_difference_in_changes_between_members_as_percent_of_their_mean_size": 2.0}}}, {"quantity": "the threshold at 0 K of dissociative ionisation, in eV", "methods_and_checks": ["A threshold is the least energy that an electron has to bring for the parts at rest, with no barrier or resonance calculated, and a negative one means that the step gives out energy. Single points in PySCF, in a triple-zeta basis with diffuse functions (quadruple zeta for CCSD(T)), on ωB97X-D3(BJ) structures, with a shared spin–orbit shift and, unless the value is vertical, zero-point energy. A member may never have been made. Each ion has the lowest form that any start reached. Other isomers weren't searched for, and may lie lower. The check that follows covers only the members that are marked as within it. On 16 measured thresholds of dissociative ionisation (of halomethanes, three hydrides and three carbonyls), ωB97M-V is off by a mean of 0.25 eV (2.1%), which passes the limit of 3% that was set beforehand, as do its trends."], "members": [{"member": "e⁻ + GeH2(NH2) → GeH2⁺ (as loosely held pieces) + NH2 + 2 e⁻ (X = H)", "note": "GeH2⁺ has 2 stretched or broken Ge–H bonds (2.19 Å) and 1 new H–H contact at a bonding distance (0.77 Å). Without the long bonds, its pieces are Ge (Hirshfeld charge +0.82) and H2 (Hirshfeld charge +0.18). So this value isn't comparable with an intact ion's.", "ωB97M-V": 11.22, "PBE0-D3(BJ)": 11.4, "r²SCAN-D4": 11.54, "B2GP-PLYP-D3(BJ)": 11.32, "CCSD(T)": 11.41}, {"member": "e⁻ + GeMe2(NH2) → GeMe2⁺ + NH2 + 2 e⁻ (X = Me)", "ωB97M-V": 10.31, "PBE0-D3(BJ)": 10.3, "r²SCAN-D4": 10.31, "B2GP-PLYP-D3(BJ)": 10.35, "CCSD(T)": 10.48}, {"member": "e⁻ + GeF2(NH2) → GeF2⁺ + NH2 + 2 e⁻ (X = F)", "ωB97M-V": 12.82, "PBE0-D3(BJ)": 12.84, "r²SCAN-D4": 12.81, "B2GP-PLYP-D3(BJ)": 12.86, "CCSD(T)": 12.94}, {"member": "e⁻ + GeCl2(NH2) → GeCl2⁺ + NH2 + 2 e⁻ (X = Cl)", "ωB97M-V": 11.7, "PBE0-D3(BJ)": 11.68, "r²SCAN-D4": 11.66, "B2GP-PLYP-D3(BJ)": 11.71, "CCSD(T)": 11.78}], "agreement": {"margin": 0.05, "all methods": {"on_each_member's_sign": {"agree": 4, "disagree": 0}, "on_each_pair's_order": {"agree": 6, "disagree": 0}}, "PBE0-D3(BJ) against ωB97M-V": {"on_each_member's_sign": {"agree": 4, "disagree": 0}, "on_each_pair's_order": {"agree": 6, "disagree": 0}, "mean_difference": 0.0425, "mean_absolute_difference_as_percent_of_the_mean_size": 0.5, "mean_absolute_difference_in_changes_between_members_as_percent_of_their_mean_size": 7.9}, "r²SCAN-D4 against ωB97M-V": {"on_each_member's_sign": {"agree": 4, "disagree": 0}, "on_each_pair's_order": {"agree": 6, "disagree": 0}, "mean_difference": 0.0675, "mean_absolute_difference_as_percent_of_the_mean_size": 0.8, "mean_absolute_difference_in_changes_between_members_as_percent_of_their_mean_size": 13.6}, "B2GP-PLYP-D3(BJ) against ωB97M-V": {"on_each_member's_sign": {"agree": 4, "disagree": 0}, "on_each_pair's_order": {"agree": 6, "disagree": 0}, "mean_difference": 0.0475, "mean_absolute_difference_as_percent_of_the_mean_size": 0.4, "mean_absolute_difference_in_changes_between_members_as_percent_of_their_mean_size": 3.4}, "CCSD(T) against ωB97M-V": {"on_each_member's_sign": {"agree": 4, "disagree": 0}, "on_each_pair's_order": {"agree": 6, "disagree": 0}, "mean_difference": 0.14, "mean_absolute_difference_as_percent_of_the_mean_size": 1.2, "mean_absolute_difference_in_changes_between_members_as_percent_of_their_mean_size": 4.7}}}, {"quantity": "the threshold at 0 K of dissociative attachment, with the electron on what remains, in eV", "methods_and_checks": ["A threshold is the least energy that an electron has to bring for the parts at rest, with no barrier or resonance calculated, and a negative one means that the step gives out energy. Single points in PySCF, in a triple-zeta basis with diffuse functions (quadruple zeta for CCSD(T)), on ωB97X-D3(BJ) structures, with a shared spin–orbit shift and, unless the value is vertical, zero-point energy. A member may never have been made. Each ion has the lowest form that any start reached. Other isomers weren't searched for, and may lie lower. Thresholds of attachment aren't checked against measurements."], "members": [{"member": "e⁻ + GeH2(NH2) → GeH2⁻ + NH2 (X = H)", "ωB97M-V": 1.47, "PBE0-D3(BJ)": 1.44, "r²SCAN-D4": 1.34, "B2GP-PLYP-D3(BJ)": 1.55, "CCSD(T)": 1.46}, {"member": "e⁻ + GeMe2(NH2) → GeMe2⁻ + NH2 (X = Me)", "ωB97M-V": 2.01, "PBE0-D3(BJ)": 1.99, "r²SCAN-D4": 1.9, "B2GP-PLYP-D3(BJ)": 2.05, "CCSD(T)": 1.99}, {"member": "e⁻ + GeF2(NH2) → GeF2⁻ + NH2 (X = F)", "ωB97M-V": 0.57, "PBE0-D3(BJ)": 0.59, "r²SCAN-D4": 0.58, "B2GP-PLYP-D3(BJ)": 0.64, "CCSD(T)": 0.64}, {"member": "e⁻ + GeCl2(NH2) → GeCl2⁻ + NH2 (X = Cl)", "ωB97M-V": 0.15, "PBE0-D3(BJ)": 0.18, "r²SCAN-D4": 0.15, "B2GP-PLYP-D3(BJ)": 0.2, "CCSD(T)": 0.19}], "agreement": {"margin": 0.05, "all methods": {"on_each_member's_sign": {"agree": 4, "disagree": 0}, "on_each_pair's_order": {"agree": 6, "disagree": 0}}, "PBE0-D3(BJ) against ωB97M-V": {"on_each_member's_sign": {"agree": 4, "disagree": 0}, "on_each_pair's_order": {"agree": 6, "disagree": 0}, "mean_difference": 0.0, "mean_absolute_difference_as_percent_of_the_mean_size": 2.4, "mean_absolute_difference_in_changes_between_members_as_percent_of_their_mean_size": 3.4}, "r²SCAN-D4 against ωB97M-V": {"on_each_member's_sign": {"agree": 4, "disagree": 0}, "on_each_pair's_order": {"agree": 6, "disagree": 0}, "mean_difference": -0.0575, "mean_absolute_difference_as_percent_of_the_mean_size": 6.0, "mean_absolute_difference_in_changes_between_members_as_percent_of_their_mean_size": 8.2}, "B2GP-PLYP-D3(BJ) against ωB97M-V": {"on_each_member's_sign": {"agree": 4, "disagree": 0}, "on_each_pair's_order": {"agree": 6, "disagree": 0}, "mean_difference": 0.06, "mean_absolute_difference_as_percent_of_the_mean_size": 5.7, "mean_absolute_difference_in_changes_between_members_as_percent_of_their_mean_size": 2.2}, "CCSD(T) against ωB97M-V": {"on_each_member's_sign": {"agree": 4, "disagree": 0}, "on_each_pair's_order": {"agree": 6, "disagree": 0}, "mean_difference": 0.02, "mean_absolute_difference_as_percent_of_the_mean_size": 3.3, "mean_absolute_difference_in_changes_between_members_as_percent_of_their_mean_size": 4.9}}}]}